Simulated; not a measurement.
{"formula": "TbPt2Si2", "space_group": "I4/mmm", "property": "relaxed structure and formation energy", "method": {"name": "r²SCAN", "program": "our DFT code", "known_error": "On compounds of trivalent lanthanides with 4f in the core in our tests, it missed measured volumes by 1.5% and five formation enthalpies by 0.1 eV per atom on average. Its competing phases and elements may have used any of our builds. Put on one zero, their energies agreed within 0.13 meV per atom in nine of ten, but about one magnetic run in fifty ended in another state."}, "notes": ["A learned potential took the relaxation's first steps, and DFT finished it. No distortion of lower symmetry was looked for, except any that an order of spins or orbitals brings, so the crystal may be unstable against one.", "The values with spin–orbit coupling rest on a further run, with no atom moved. All the others leave it out. In our tests on six compounds, our DFT code and VASP differed by 0.01 eV per atom on average in the coupling's effect on the formation energy. The coupling's change in the states at the Fermi level is from a coarse mesh of k-points, which in our tests left it up to 0.06 per eV per atom off.", "The hull is built from a list of measured and predicted phases of these elements, in the same method. Most of those were relaxed by a learned potential and then loosely by DFT, which in a few left the potential's cell as it was.", "The states at the Fermi level are averaged over about 0.1 eV.", "The formation energy is relative to hcp Tb (taken without spin, though weak 5d moments would lower that metal by about 20 meV per atom in r²SCAN with 4f frozen), fcc Pt and diamond Si.", "A real form can lie above another if it is made at high pressure or temperature. DFT can also misrank two forms, as r²SCAN puts rutile above anatase, and hcp Co above bcc.", "Tb is calculated as trivalent, with its 4f electrons held in the core, so their moment and levels are left out. Its PAW file is pslibrary's, regenerated with an added f projector that was set by agreement with VASP.", "Holding 4f in the core leaves false steps in formation energy from one lanthanide to the next. The energy above the hull mostly cancels these steps. A frozen 4f shell overstates the lanthanides' contraction.", "Its values with spin–orbit coupling are our DFT code's without it, plus the changes that VASP finds in r²SCAN, since our DFT code can't add it with our PAW files that hold 4f electrons in the core."], "caution": "Some of these results are doubtful; see the notes after them.", "structure": {"cell": {"a": 4.171, "c": 9.834}, "sites": [["Tb", "2a", 0, 0, 0], ["Pt", "4d", 0, 0.5, 0.25], ["Si", "4e", 0, 0, 0.3815]], "relaxed_in": "r²SCAN", "before_relaxation": {"source": "a calculated one from the Materials Project", "space_group": "I4/mmm", "cell": {"a": 4.163, "c": 9.87}, "sites": [["Tb", "2a", 0, 0, 0], ["Pt", "4d", 0, 0.5, 0.25], ["Si", "4e", 0, 0, 0.3822]]}}, "values": {"formation_energy_eV_per_atom": -1.108, "energy_above_hull_meV_per_atom": 74, "band_gap_eV": 0.0, "states_at_fermi_level_per_eV_per_atom": 0.52, "unenhanced_sommerfeld_coefficient_mJ_per_K2_per_mol_of_atoms": 1.23, "density_g_per_cm3": 11.75, "volume_Å3_per_atom": 17.11, "magnetic_order_without_4f_moments": "none", "formation_energy_with_spin_orbit_eV_per_atom": -1.08, "band_gap_with_spin_orbit_eV": 0.0, "states_at_fermi_level_with_spin_orbit_per_eV_per_atom": 0.51, "dimensions_of_bonding": 3, "is_polar": false, "nearest_neighbours_Å": {"Si–Si": 2.33, "Pt–Si": 2.45, "Tb–Si": 3.17}, "neighbours": {"Tb": "8 Si at 3.17 Å and 8 Pt at 3.22 Å [2 more Si at 3.75 Å]", "Pt": "4 Si at 2.45 Å, 4 Pt at 2.95 Å and 4 Tb at 3.22 Å", "Si": "1 Si at 2.33 Å, 4 Pt at 2.45 Å and 4 Tb at 3.17 Å [1 more Tb at 3.75 Å]"}, "lowest_mixture_of_other_formulas": [{"formula": "Tb3Pt4Si6", "space_group": "Pnma", "share_of_atoms": 0.52, "formation_energy_eV_per_atom": -1.115, "structure_is_by_analogy": true}, {"formula": "TbPt3Si2", "space_group": "C2/m", "share_of_atoms": 0.48, "formation_energy_eV_per_atom": -1.119, "structure_is_from": "Alexandria"}], "energy_above_that_mixture_meV_per_atom": 9}, "notes_on_the_results": {"notes": ["In a separate calculation of its elastic constants at 0 K, a strain lowered the structure's energy, so it came out mechanically unstable. These values are for it undistorted.", "The crystal lies 74 meV per atom above another structure of this formula, one built by analogy with a form of YPt₂Si₂, in space group P4/nmm. That structure has a formation energy of −1.182 eV per atom and 17.1 Å³ per atom, and is listed with 10 atoms in its primitive cell. On its own mesh of k-points, that structure's gap is zero in r²SCAN.", "The relaxed crystal is itself among the listed phases, one from the Materials Project, and the Materials Project or the COD lists a sample in its space group.", "No lower state came from starting with parallel or opposed spins."]}, "run_times": {"relaxation_and_ground_state": ["Our DFT code, r²SCAN single point, 13 runs: from 6 s (5 atoms, 392 k-points, light settings) to 25 s (10 atoms, 216 k-points, spin-polarised, light settings) on 4 vCPUs (AMD EPYC), summing to 2.5 min.", "Our DFT code, r²SCAN relaxation (5 atoms, 512 k-points, 6 steps): 14 s on 4 vCPUs (AMD EPYC).", "Our DFT code, r²SCAN single point with band energies (5 atoms, 512 k-points, bands at 284 k-points): 13 s on 4 vCPUs (AMD EPYC)."]}}